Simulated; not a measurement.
{"film": "amorphous In–Zn oxide (In:Zn = 5:1)", "defect": "one or two trapped holes", "method": "Plane-wave PAW DFT in our DFT code, at the one k-point (¼, ¼, ¼) and at the film's own fixed lattice. r²SCAN found the structures, with the middle of a smooth cutoff at 330 eV in the searches and then at 540 eV. HSE06, DD-PBE0 and HISS are single points at those structures, at 510 eV. DD-PBE0 has 1/ε∞ = 0.244 of exact exchange, by the film's calculated ε∞, and HISS is a double range-separated hybrid. An even number of electrons was relaxed without spin, and then tested for a lower magnetic state in r²SCAN, but not in the hybrids. \"HSE06, relaxed\" is no single point, but has each structure converged again in HSE06. At each charge DFT relaxed starting structures about the site. Where a first round of those gave a form of the wanted sort, with an even number of electrons, a learned potential proposed more. The lowest form of that sort was taken, which needn't be the lowest in the cell. Where hops were searched, it then settled, step by step, into any lower minimum that it reaches with its charge kept, either over less than 0.2 eV or, if that minimum is no hop away, by a way no higher than its lowest hop. The film wasn't annealed about it. No atom comes or goes, and charge 0 is the perfect film. At +2 two O are bonded, as a peroxide. The first starts lay within about 3.5 Å of the chosen O, and were followed wherever they relaxed to. At +1 one hole is trapped, within 4.2 Å of the chosen O, and may lie on other atoms. A single hole counts as trapped if two atoms have at least 0.45 of its spin in r²SCAN, by Hirshfeld's moments. r²SCAN tends to spread a hole, and to distort the film too little about it. It may find none where a hybrid would, and the hybrids' single points may bind one too weakly. That, or a missed form, would make the correlation energy U too low. So a hole was also relaxed in HSE06 directly, with the metals pushed back from one O near the defect, and the spin set there. It began from r²SCAN's lowest minimum, or from the form with no hole, and r²SCAN's starts may include its result. In \"HSE06, relaxed\", levels and comparisons between sites take the lower of the two forms, unless that hole went over 4.2 Å away. Where it's over 0.1 eV the lower, those comparisons leave out the other methods' values that involve this charge, as a film's means always do. They leave out those values in every method where HSE06's hole didn't stay at the defect, and r²SCAN's lies over 0.2 eV above one that spread or went elsewhere. A formation energy has the Fermi level at the same method's conduction edge and has Kumagai and Oba's correction for a charge's images. A level (q/q′) is the Fermi level at which those charges' lowest forms tie. Unless they say otherwise, levels are counted from the same method's conduction edge in the perfect cell, with its atoms at rest, so a positive one is in the band. The valence edge is that cell's highest filled level, and a level under it means that the holes would rather be in the band. Two charges' forms may lie at different places, and what is calculated from both then includes the energy of that move. A site that has no such form, as one that traps nothing, has no value. Two sites that lead to one form count once. Each quantity is over the sites that have it in all the methods shown, if there are at least four, and a method that lacks over a fifth of its sites isn't shown. Any groups are by the metals about the defect's anion, or for a level or a filling about the O that was taken out.", "film's_making": "The film is modelled by 7 cubic, periodic and stoichiometric cells of 174 atoms, with no surface and no hydrogen of their own. A learned potential cooled each from a melt, at 30 K/ps from 1,900 to 700 K, at no pressure. Most compositions were cooled more slowly, but those like this one then tend to crystallise. 1 more of this film's cells was dropped for beginning to crystallise. r²SCAN relaxed the cells to zero pressure, though a cube keeps a shear stress of about 1 GPa, and aged them: it put a vacancy (neutral, and +2) or a proton at each O, or a hydride beside each metal atom, relaxed, undid that and relaxed again, and kept any form that was over 0.04 eV lower with no O–O or metal–metal bond. A wider search can still find lower ones. A sputtered or ALD film isn't made so, and its structure may differ.", "known_errors": {"levels": "At 30 sites of ten such defects in three compositions, r²SCAN's search was repeated with up to twice the starts and other random shakes. Of their 55 forms, 51 kept their energy within 0.05 eV. The other four differed by 0.3 to 0.5 eV (20 to 35% of r²SCAN's mean gap), two each way, so a search can miss a lower form. In cells four times as large, relaxed again in r²SCAN at the lower cutoff and with no new search, 55 formation energies moved by 0.13 eV, and 39 levels by 0.12 (root mean squares; both about 9% of that gap). Those of charged added O, of two holes and of two trapped electrons moved by up to 0.5. One lone hole spread further there. At the same structures, 16 r²SCAN levels differed in VASP by 0.04 eV, and 47 formation energies by 0.08 (root mean squares; 3 and 6% of that gap). From each method's conduction edge, 27 two-electron levels of added O, and of N, F or Cl in an O's place, lay on average 0.60 eV higher in r²SCAN than in the RPA with G₀W₀'s edge, and 0.42 higher in HSE06 (20 and 14% of G₀W₀'s gap). DD-PBE0's and HISS's differed from the RPA's by 2 and 4% of it (root mean squares)."}, "lab_check": {"levels": "No energy or level of this defect in an amorphous film was compared with a measurement, so those and their trends with composition are unchecked. We found no sound measured energy of a peroxide of In, Ga or Zn. In crystals, the enthalpies of making Li₂O₂, SrO₂ and BaO₂ from their metals' oxides and O₂ were compared with measured ones, at 298 K and with r²SCAN's harmonic modes. HSE06's were too high by 0.29 eV for each added O (a root mean square; 49% of their size), which misses our bar of 0.2 eV, DD-PBE0's by 49%, HISS's by 41% and r²SCAN's by 27%. HSE06's changes between metals were off by 17% of the measured changes, within our bar of 50%. In crystalline β-Ga₂O₃ a spin resonance is put down to a hole that traps itself on one O, though that is disputed. r²SCAN's search found none there, which is a miss. HSE06's direct relaxation was added after that, and so doesn't count, but traps one, with its level 0.14 eV (3% of the gap) over the valence edge. HSE06's gap of amorphous InGaZnO₄ is 21% under measured ones, and DD-PBE0's and HISS's are 8 to 9% over."}, "density_g/cm³": 6.63, "sites": "7 in 7 cells, each an O that was chosen for having the largest share of its cell's highest filled level in r²SCAN", "of_which_are_in_a_lower_form_of_their_cell,_to_which_the_defect_led,_and_needn't_be_typical": 2, "mean_gap_eV": {"r²SCAN": 0.9, "HSE06": 1.91, "DD-PBE0": 2.54, "HISS": 2.8, "HSE06, relaxed": 1.99}, "sites_with_a_form_from_r²SCAN's_search,_by_charge": {"+2": 7, "+1": 6}, "the level (+2/0) from the conduction edge, in eV": {"sites": 7, "mean": {"r²SCAN": -0.83, "HSE06": -0.92, "DD-PBE0": -1.2, "HISS": -1.35, "HSE06, relaxed": -0.95}, "standard_deviation": {"r²SCAN": 0.24, "HSE06": 0.26, "DD-PBE0": 0.26, "HISS": 0.3, "HSE06, relaxed": 0.26}, "least": {"r²SCAN": -1.0, "HSE06": -1.12, "DD-PBE0": -1.4, "HISS": -1.62, "HSE06, relaxed": -1.16}, "most": {"r²SCAN": -0.34, "HSE06": -0.36, "DD-PBE0": -0.64, "HISS": -0.73, "HSE06, relaxed": -0.4}}, "the level (+2/+1) from the conduction edge, in eV": {"sites": 7, "mean": {"HSE06, relaxed": -0.51}, "standard_deviation": {"HSE06, relaxed": 0.66}, "least": {"HSE06, relaxed": -0.97}, "most": {"HSE06, relaxed": 0.94}}, "the level (+1/0) from the conduction edge, in eV": {"sites": 7, "mean": {"HSE06, relaxed": -1.4}, "standard_deviation": {"HSE06, relaxed": 0.19}, "least": {"HSE06, relaxed": -1.75}, "most": {"HSE06, relaxed": -1.2}}, "the level (+2/0) over the valence edge, in eV": {"sites": 7, "mean": {"r²SCAN": 0.08, "HSE06": 0.99, "DD-PBE0": 1.34, "HISS": 1.45, "HSE06, relaxed": 1.03}, "standard_deviation": {"r²SCAN": 0.27, "HSE06": 0.28, "DD-PBE0": 0.28, "HISS": 0.3, "HSE06, relaxed": 0.28}, "least": {"r²SCAN": -0.13, "HSE06": 0.79, "DD-PBE0": 1.14, "HISS": 1.18, "HSE06, relaxed": 0.83}, "most": {"r²SCAN": 0.59, "HSE06": 1.58, "DD-PBE0": 1.92, "HISS": 2.1, "HSE06, relaxed": 1.61}}, "the level (+2/+1) over the valence edge, in eV": {"sites": 7, "mean": {"HSE06, relaxed": 1.48}, "standard_deviation": {"HSE06, relaxed": 0.68}, "least": {"HSE06, relaxed": 1.01}, "most": {"HSE06, relaxed": 2.95}}, "the level (+1/0) over the valence edge, in eV": {"sites": 7, "mean": {"HSE06, relaxed": 0.58}, "standard_deviation": {"HSE06, relaxed": 0.18}, "least": {"HSE06, relaxed": 0.26}, "most": {"HSE06, relaxed": 0.78}}, "the correlation energy U, which is the second electron's level less the first's, in eV": {"sites": 7, "mean": {"HSE06, relaxed": -0.9}, "standard_deviation": {"HSE06, relaxed": 0.81}, "least": {"HSE06, relaxed": -2.69}, "most": {"HSE06, relaxed": -0.37}}, "the formation energy at charge +2, in eV": {"sites": 7, "mean": {"r²SCAN": 1.65, "HSE06": 1.84, "DD-PBE0": 2.4, "HISS": 2.71, "HSE06, relaxed": 1.91}, "standard_deviation": {"r²SCAN": 0.47, "HSE06": 0.53, "DD-PBE0": 0.53, "HISS": 0.59, "HSE06, relaxed": 0.52}, "least": {"r²SCAN": 0.68, "HSE06": 0.73, "DD-PBE0": 1.29, "HISS": 1.47, "HSE06, relaxed": 0.81}, "most": {"r²SCAN": 2.0, "HSE06": 2.24, "DD-PBE0": 2.8, "HISS": 3.24, "HSE06, relaxed": 2.31}}, "the formation energy at charge +1, in eV": {"sites": 7, "mean": {"HSE06, relaxed": 1.4}, "standard_deviation": {"HSE06, relaxed": 0.19}, "least": {"HSE06, relaxed": 1.2}, "most": {"HSE06, relaxed": 1.75}}}